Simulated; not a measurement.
{"step": "Al(dmap)(CH3)* → Al(dmap)* + CH3*", "abbreviations": {"dmap": "1-dimethylamino-2-propoxide, C5H12NO"}, "face": "Cu(111)", "about": "Part of a network of reactions for the thermal atomic layer deposition of Cu on itself. The slab was cut from the crystal at rev-vdW-DF2's lattice (a = 3.608 Å), and is 6.2 Å thick, with its lowest 50% of atoms held. In rev-vdW-DF2's tests of this slab with Cl, CO and an adatom, a finer k-mesh than the energies' moved an energy of adsorption by up to 0.02 eV (1.4%), a wider cell (where the site was the same) by 0.03 eV (2.2%), and more held layers by 0.04 eV (3.0%), where the percentages are of those energies' mean size.", "method": "Plane-wave PAW DFT in our DFT code. rev-vdW-DF2 made the structures and vibrations, from starts that learned potentials proposed, and r²SCAN+rVV10, optB88-vdW and RPBE are single points on those structures. optB88-vdW is close kin to rev-vdW-DF2, so their agreement shows little, and RPBE has no dispersion, so it binds large fragments too weakly. A star marks what is adsorbed. Each fragment is alone in its cell on a clean face, where a film that grows is crowded and rough. Energies are electronic, with no zero-point energy unless they say so. The slab is Cu64, with its lowest 32 atoms held, in a cell of 0.90 nm² by 25 Å, with a dipole correction. Its k-mesh is 2×2 shifted for structures and 4×4 shifted for energies, which are extrapolated from a Gaussian smearing of 0.2 eV. Each energy had a search for lower electronic states. rev-vdW-DF2's also tested for a magnet, and the other methods have spin only where it found one. Wavenumbers are with the slab held still, so by the reduced mass the stretch of a bond to one of its atoms is too low, by up to about half where that atom is much the lighter. Reactants and products are each at their lowest found, and apart, from runs that aren't among those timed here. Atoms count as bonded within 1.22 times the sum of their covalent radii plus 0.1 Å, and hollows of different stacking aren't told apart.", "search": "The learned potential PET-MAD began 18 scans and 40 guesses with the bonds half made, and refined the lowest, which it also tried at 24 other places. Another learned potential climbed from 32 copies of the lowest tops. DFT tried 3 of the lowest paths, and a lower one may exist. Moves between sites and conformers are taken to be faster than the step. One calculator jumped between all these structures, which is the likely cause of any warning on its trajectory's energy.", "known_errors": ["Against 15 barriers of small molecules on Ru, Rh, Ir and NiAl, derived from measurements (three are those of functionals that match molecular beams, one of them RPBE), the mean absolute error was 0.41 eV (46% of the mean size) in rev-vdW-DF2, 0.50 (55%) in r²SCAN+rVV10, 0.35 (39%) in optB88-vdW and 0.16 (18%) in RPBE. On average rev-vdW-DF2 put the 7 from the gas 0.56 eV (77%) too low, the 5 splittings on the surface 0.29 eV (31%) too low and the 3 recombinations 0.28 eV (22%) too high. In rev-vdW-DF2, 29 differences between them of over 0.2 eV (0.87 on average) were 58% off, and 86% had the right sign. So rev-vdW-DF2 missed our pass mark (0.2 eV and 25%, with differences under 50% off and 85% right in sign). RPBE met it. Trends between faces are barely tested. No measured case had a halogen, a precursor or a large ligand, or was on Mo or a silicide.", "In all 26 whole reactions that were checked against tabulated enthalpies (of metal halides, carbonyls and RuO₄), all four methods put the way from the gaseous precursor to the film too far uphill, by a mean 1.6 to 1.9 eV a molecule (47% to 57% of the mean size). Their spread doesn't show this error, and how it's shared among the steps is unknown.", "A random 162 steps were searched again on PET-MAD alone, about three times as hard and from another seed. In rev-vdW-DF2 its top was over 0.1 eV lower (about 14% of a typical barrier) in 24, and that much higher in 11. Only 10 of the lower ones were converged saddles that lead to the products, and those were at most 0.5 eV lower.", "As a test of the program alone, VASP made r²SCAN+rVV10 single points on the same structures for 1099 steps of smaller fragments without spin. Its barriers differed from our DFT code's by a mean 0.004 eV (0.6% of their mean size), and by at most 0.03."], "outcome": "The top is a saddle that was converged on DFT's forces, with a negative curvature along its mode. DFT relaxations from its two sides gave the structures before and after it. Those could stop at 0.05 eV/Å, so either may be a shelf and no true minimum.", "top_above_the_reactants_eV": {"rev-vdW-DF2": 0.72, "r²SCAN+rVV10": 0.75, "optB88-vdW": 0.79, "RPBE": 0.62, "range": "0.17 eV, 24% of their mean size (0.07 eV without RPBE)"}, "reaction_energy_eV": {"rev-vdW-DF2": 0.45, "r²SCAN+rVV10": 0.36, "optB88-vdW": 0.58, "RPBE": 0.3, "range": "0.28 eV, 66% of their mean size (0.22 eV without RPBE)", "signs": "agree"}, "rates": {"about": "By transition-state theory, at kT/h over the highest in free energy of the top and the two sides, with no tunnelling, diffusion or count of equivalent paths. Where two fragments meet, a constant is per site, and is to be multiplied by both coverages. The adsorbate's atoms vibrate harmonically on a rigid slab, with imaginary modes and those under 50 cm⁻¹ raised to that, which understates the entropy of what is loosely bound.", "°C": [200, 300, 400], "forward": {"rev-vdW-DF2_zero_point_change_to_the_top_eV": -0.03, "rev-vdW-DF2_prefactor_over_the_top_at_300_°C_per_s": "7.5e+12", "log10_rate_constant_per_s": {"rev-vdW-DF2": [5.4, 6.8, 7.7], "r²SCAN+rVV10": [5.2, 6.5, 7.5], "optB88-vdW": [4.8, 6.2, 7.2], "RPBE": [6.6, 7.7, 8.5], "range": [1.8, 1.5, 1.3], "range_without_RPBE": [0.6, 0.6, 0.5]}}, "backward": {"rev-vdW-DF2_zero_point_change_to_the_top_eV": 0.01, "rev-vdW-DF2_prefactor_over_the_top_at_300_°C_per_s": "4.0e+12", "log10_rate_constant_per_s": {"rev-vdW-DF2": [9.6, 10.2, 10.5], "r²SCAN+rVV10": [8.4, 9.2, 9.7], "optB88-vdW": [10.4, 10.8, 11.0], "RPBE": [9.1, 9.7, 10.2], "range": [2.0, 1.6, 1.3], "range_without_RPBE": [2.0, 1.6, 1.3]}}}, "in_rev-vdW-DF2": {"apart": {"Al(dmap)(CH3)*": "Al to 3 Cu; O to 1 Cu", "Al(dmap)*": "Al to 3 Cu", "CH3*": "C to 3 Cu"}, "along_the_path": {"before": {"eV_against_the_top_on_the_structures_mesh": -0.68, "parting_Al1–C2_Å": 1.99, "bonded": "Al to 3 Cu; O to 1 Cu"}, "top": {"eV_against_the_top_on_the_structures_mesh": 0.0, "parting_Al1–C2_Å": 2.83, "bonded": "Al to 3 Cu; C to 1 Cu"}, "after": {"eV_against_the_top_on_the_structures_mesh": -0.26, "parting_Al1–C2_Å": 4.08, "bonded": "Al to 3 Cu; C to 3 Cu"}}, "at_the_top": {"bonds_to_the_slab_Å": {"Al1–Cu(s)": [2.4, 2.46, 2.59], "C2–Cu(s)": [2.06]}, "own_bonds_Å": {"C6–C10": 1.52, "Al1–O12": 1.75, "C10–O12": 1.41, "C10–C13": 1.53, "Al1–N16": 2.12, "C13–N16": 1.49, "N16–C17": 1.48, "N16–C21": 1.49}, "bader_charge_e": 0.64, "bader_charges_e": {"Al1": 1.86, "C2": -0.32, "C6": 0.03, "C10": 0.56, "O12": -1.32, "C13": 0.28, "N16": -1.12, "C17": 0.29, "C21": 0.27}, "work_function_eV": {"clean": 5.02, "with_it": 3.29}, "d_band_centre_of_the_bonded_atoms_when_clean_eV": -2.44, "largest_move_of_a_slab_atom_Å": 0.36, "wavenumbers_cm-1": "92i 40 41 55 76 89 96 115 152 155 167 209 230 242 250 273 298 343 367 395 433 471 488 547 568 631 692 814 857 913 934 980 1000 1065 1080 1086 1119 1125 1164 1167 1223 1254 1295 1321 1347 1353 1381 1387 1392 1412 1422 1426 1430 1440 1444 1447 1452 2842 2870 2908 2913 2917 2940 2946 2978 2981 2994 3005 3011 3028 3031 3032", "structure_Å": "Al1 0.00 0.00 1.99; C2 2.63 -1.03 2.24; H3 2.25 -1.91 2.77; H4 2.47 -0.12 2.83; H5 3.73 -1.16 2.19; C6 1.07 1.34 5.55; H7 1.12 2.43 5.47; H8 2.06 0.93 5.27; H9 0.85 1.07 6.60; C10 0.00 0.80 4.61; H11 -0.98 1.24 4.91; O12 0.28 1.15 3.27; C13 -0.09 -0.73 4.70; H14 -0.61 -1.07 5.62; H15 0.92 -1.15 4.69; N16 -0.80 -1.25 3.50; C17 -0.63 -2.72 3.39; H18 -1.13 -3.08 2.48; H19 0.44 -2.97 3.32; H20 -1.07 -3.22 4.27; C21 -2.25 -0.95 3.57; H22 -2.75 -1.37 2.68; H23 -2.41 0.14 3.57; H24 -2.68 -1.39 4.48; Cu(s) 0.48 1.28 -0.06; Cu(s) 1.78 -0.95 0.36; Cu(s) -0.82 -0.98 -0.05"}}, "run_times": ["a search for a fragment's poses with the learned potential PET-MAD (88 atoms): 492 s on 16 vCPUs (AMD EPYC).", "a search for a step's saddles with the learned potential PET-MAD (88 atoms): 1,196 s on 16 vCPUs (Intel Xeon).", "rev-vdW-DF2 search for a saddle and its ends in our DFT code, with the learned potential PET-MAD choosing the steps (88 atoms): 1,064 s on 16 vCPUs (Intel Xeon).", "rev-vdW-DF2 relaxation of a slab in our DFT code (64 atoms): 33 s on 16 vCPUs (AMD EPYC).", "rev-vdW-DF2 single point on a slab in our DFT code, with a search for lower electronic states, 3 runs (64 to 88 atoms): 22 to 755 s each on 16 vCPUs (AMD EPYC, Intel Xeon).", "r²SCAN+rVV10 single point on a slab in our DFT code, with a search for lower electronic states, 2 runs (64 to 88 atoms): 210 to 370 s each on 16 vCPUs (AMD EPYC, Intel Xeon).", "optB88-vdW single point on a slab in our DFT code, with a search for lower electronic states, 2 runs (64 to 88 atoms): 71 to 73 s each on 16 vCPUs (AMD EPYC, Intel Xeon).", "RPBE single point on a slab in our DFT code, with a search for lower electronic states, 2 runs (64 to 88 atoms): 50 to 94 s each on 16 vCPUs (AMD EPYC).", "searches for saddles and their ends with a learned potential, and not DFT (88 atoms): 29 s on one shared H100.", "rev-vdW-DF2 force constants of an adsorbate by finite differences in our DFT code, 4 runs (88 atoms): 1,007 to 1,499 s each on 16 vCPUs (AMD EPYC, Intel Xeon)."]}